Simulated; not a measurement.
{"formula": "C15H10BrHgI2N3O", "space_group": "P2_1/m", "property": "Bader charges", "method": {"name": "r²SCAN+rVV10, with Bader's analysis of the density", "program": "our DFT code", "known_error": "In our tests on over 100 crystals, our DFT code's and VASP's mean charges of an element differed by 0.01 e in the median, and by about 0.3 e at most, in perchlorates, where our DFT code's match a calculation with all the electrons."}, "notes": ["Sites are numbered by element in the order of the structure's list, and are given only where an element's atoms differ by 0.05 e or more.", "A Bader charge is not an oxidation state: in a salt it's usually smaller, and in an alloy it also counts how the atoms share the space.", "Our own script averages the atoms' charges, and gives any maximum of the density on a bond between two like atoms of a non-metal or metalloid to those atoms.", "The values leave out spin–orbit coupling.", "The remaining notes are on the crystal's structure and ground state.", "In a crystal of molecules, the gap in r²SCAN+rVV10 was typically 35 to 45% narrower than by G₀W₀ in our tests."], "structure": {"cell": {"a": 10.084, "b": 6.479, "c": 13.03, "beta": 91.14}, "sites": [["Hg", "2e", 0.0016, 0.25, 0.1238], ["C", "2e", 0.0889, 0.25, 0.6792], ["C", "2e", 0.1371, 0.25, 0.5789], ["C", "2e", 0.1764, 0.25, 0.7613], ["C", "2e", 0.2715, 0.25, 0.5628], ["C", "2e", 0.3148, 0.25, 0.7476], ["C", "2e", 0.3649, 0.25, 0.6453], ["C", "2e", 0.408, 0.25, 0.8304], ["C", "2e", 0.5054, 0.25, 0.6311], ["C", "2e", 0.5419, 0.25, 0.8147], ["C", "2e", 0.555, 0.25, 0.2288], ["C", "2e", 0.5913, 0.25, 0.715], ["C", "2e", 0.6742, 0.25, 0.379], ["C", "2e", 0.6761, 0.25, 0.4944], ["C", "2e", 0.6724, 0.25, 0.1745], ["C", "2e", 0.792, 0.25, 0.3256], ["O", "2e", 0.7792, 0.25, 0.5451], ["N", "2e", 0.55, 0.25, 0.5308], ["N", "2e", 0.5559, 0.25, 0.3305], ["N", "2e", 0.7897, 0.25, 0.2231], ["H", "2e", -0.0173, 0.25, 0.6909], ["H", "2e", 0.0683, 0.25, 0.514], ["H", "2e", 0.1399, 0.25, 0.8388], ["H", "2e", 0.3036, 0.25, 0.4839], ["H", "2e", 0.4592, 0.25, 0.1895], ["H", "2e", 0.4815, 0.25, 0.4728], ["H", "2e", 0.6106, 0.25, 0.8796], ["H", "2e", 0.672, 0.25, 0.0912], ["H", "2e", 0.6971, 0.25, 0.7034], ["H", "2e", 0.8876, 0.25, 0.3651], ["I", "2e", 0.1783, 0.25, 0.2753], ["I", "2e", 0.8867, 0.25, 0.9382], ["Br", "2e", 0.3484, 0.25, 0.9685]], "relaxed_in": "r²SCAN+rVV10", "starting_structure": "a measured one from the Crystallography Open Database"}, "values": {"mean_charges_e": {"Hg": 0.52, "C": 0.27, "O": -1.21, "N": -1.31, "H": 0.13, "I": -0.27, "Br": -0.11}, "charges_of_unlike_sites_e": {"C1": -0.03, "C2": -0.01, "C3": -0.05, "C4": -0.05, "C5": 0.01, "C6": -0.01, "C7": -0.13, "C8": 0.41, "C9": 0.02, "C10": 0.6, "C11": 0.01, "C12": 0.55, "C13": 1.55, "C14": 0.56, "C15": 0.58, "N1": -1.34, "N2": -1.28, "N3": -1.3, "H1": 0.08, "H2": 0.08, "H3": 0.07, "H4": 0.03, "H5": 0.1, "H6": 0.47, "H7": 0.08, "H8": 0.1, "H9": 0.12, "H10": 0.12}, "mean_basin_volumes_Å3": {"Hg": 26.3, "C": 9.5, "O": 19.7, "N": 13.9, "H": 6.1, "I": 46.9, "Br": 37.9}}, "ground_state": {"method": "r²SCAN+rVV10", "program": "our DFT code", "energy_above_hull_meV_per_atom": 261, "magnetic_order": "none"}, "notes_on_the_results": {"notes": ["The remaining notes are on the crystal's structure and ground state.", "Its volume ends 5% smaller than in the measured structure from which it began. The calculation leaves out thermal and zero-point expansion."]}, "run_times": {"this_property": ["Our DFT code, r²SCAN+rVV10 single point with Bader charges (66 atoms, 48 k-points): 22 s on 16 vCPUs (AMD EPYC)."]}}